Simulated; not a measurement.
{"formula": "Nb2Pd3Se8", "space_group": "Pbam", "property": "point defect", "of": {"defect": "Ce on Pd's site", "site": ["Pd", "4g", 0.1398, 0.2776, 0]}, "method": {"name": "DD-RSH-CAM supercell at one k-point, with the atoms held where r²SCAN left them after a search in PBEsol, and corrected for its size", "program": "VASP 6.6.1, with our DFT code for the band gap and the permittivities, and pydefect 0.10.1 for the correction", "known_error": "Levels of a 4f shell weren't checked against measurement, but in r²SCAN Eu's lay 1.1 and 2.9 eV nearer the valence band, in two crystals, than an empirical model of spectra puts them."}, "notes": ["VASP then ran DD-RSH-CAM on four of the defect's structures and on the perfect cell, with the atoms held. Those are the states that were stable in r²SCAN or might become so, with any other spin that lay lowest in PBEsol but that neither of the two could hold, and the hybrid hasn't tested any other charge. The valence-band top is the perfect cell's highest level, moved by r²SCAN's step from its k-point to the true top, and the gap of 1.0 eV is DD-RSH-CAM's by our DFT code. DD-RSH-CAM's share of exact exchange falls from 100% at short range to 8% at long range, which is the inverse of the crystal's electronic permittivity, and is half way between at 0.4 Å. Where a band edge is made of d levels whose shell isn't full, DD-RSH-CAM's gap can be far too wide: by 1 to 3 eV in the monoxides from MnO to NiO (Liu et al., 2020, J. Phys.: Condens. Matter 32, 015502). In our tests it is 0.7 eV too wide in TiO₂, whose shell is empty, and in LiCoO₂, whose cobalt has no moment, it is 6.5 eV where HSE06 gives 4.2.", "Each charge's spin was chosen at a k-point that splits degenerate levels, and in PBEsol unless another came close there, so a higher one may be the true one. Only the nearest neighbours are listed, so longer bonds may be left out."], "structure": {"cell": {"a": 11.029, "b": 15.384, "c": 3.592}, "sites": [["Pd", "2a", 0, 0, 0], ["Pd", "4g", 0.1398, 0.2776, 0], ["Nb", "4h", 0.2, 0.8776, 0.5], ["Se", "4g", 0.0316, 0.8427, 0], ["Se", "4g", 0.2227, 0.0011, 0], ["Se", "4h", 0.0672, 0.3756, 0.5], ["Se", "4h", 0.2341, 0.7131, 0.5]], "relaxed_in": "r²SCAN", "starting_structure": "a calculated one from the Materials Project"}, "values": {"host_band_gap_eV": 1.0, "stable_charges": [1, 0], "further_charges_may_be_stable": true, "transition_levels": [{"charges": "+1/0", "above_valence_band_eV": 0.71, "below_conduction_band_eV": 0.29}]}, "ground_state": {"method": "r²SCAN", "program": "our DFT code", "energy_above_hull_meV_per_atom": 0, "magnetic_order": "none"}, "notes_on_the_results": {"notes": ["Charges from +2 to 0 were calculated, in a supercell of 78 atoms whose images lie 10.8 Å apart. There, at one mean-value k-point, away from Γ, VASP relaxed 13 defect structures with PBEsol, and then, with r²SCAN, the best at each charge that the defect held. A relaxation stops, often at its first step in the second functional, once it is predicted to gain under 4 meV more in the first or 8 meV in the second, and that gain is counted. One that runs out of steps may have up to 50 meV left. The size correction (after Kumagai and Oba) uses a static permittivity of 12.9 to 19.2 by axis. Of two sites it is on the one that is lowest at a charge of +2, by 0.33 eV in PBEsol. Its other charges were started only there, and on another site its levels may differ.", "As the Fermi level rises through the gap, the defect's charge goes from +1 to 0. (+1/0) lies 0.71 eV above the valence-band top and 0.29 eV below the conduction-band bottom. No negative state was found to be stable in the gap.", "Counting from the valence-band top, the study from r²SCAN's energies, in HSE06's gap of 1.0 eV, has (+2/+1) at 0.23 eV; (+1/0) at 0.83 eV. That puts (+2/+1) 0.78 eV and (+1/0) 0.17 eV below HSE06's conduction-band bottom.", "At a charge of +1, with one unpaired electron and 88% of the atoms' spin on one Ce, it has 6 Se at 2.74 to 3.32 Å, where Pd had 5 Se at 2.48 to 2.65 Å and 2 Nb at 2.95 Å (of which 2 Nb are now 3.76 Å away), and lies 1.4 Å off the site, and 2 Se atoms have moved 0.7 to 0.8 Å away from the defect's site. At a charge of 0, with two unpaired electrons and 51% of the atoms' spin on one Ce, it has 5 Se at 2.79 to 2.97 Å, where Pd had 5 Se at 2.48 to 2.65 Å and 2 Nb at 2.95 Å (of which 2 Nb are now 3.57 Å away), and lies 1.1 Å off the site, and 2 Se atoms have moved 0.8 Å away from the defect's site.", "Where Ce has a partly filled d or f shell, its levels are less sure, since its structures and spins come from semilocal functionals, and a hybrid too can misplace such a shell. Spin–orbit coupling is left out, though it is strong in the f shell of Ce. No run was made at a negative charge, since the search stops where PBEsol shows no level of the defect's own for more electrons, so such a state isn't ruled out.", "The remaining notes are on the crystal's structure and ground state.", "At its size, the gap in r²SCAN is typically 20 to 40% too narrow, by our tests, and can be under half the real one."]}, "run_times": {"this_property": ["Our DFT code, r²SCAN DFPT permittivity and Born charges with their ground state (26 atoms, 72 k-points, further k-points of its own for the field's response): 2.7 min on 16 vCPUs (AMD EPYC).", "Our DFT code, RPA@r²SCAN dielectric matrix at one q-point with its ground state (26 atoms, 3 k-points, 2,542 empty bands, 100 eV screening cutoff): 96 s on 16 vCPUs (AMD EPYC).", "Our DFT code, DD-RSH-CAM single point, 2 runs (26 atoms, 24 k-points): 7.5 to 8.3 min each on 32 vCPUs (Intel Xeon).", "Our DFT code, DD-RSH-CAM's screened stand-in single point with band energies (26 atoms, 24 k-points, bands at 4 k-points): 7.5 min on 32 vCPUs (Intel Xeon).", "Our DFT code, r²SCAN single point (26 atoms, 20 k-points): 37 s on 4 vCPUs (Intel Xeon).", "Our DFT code, HSE06 single point with band energies (26 atoms, 24 k-points, bands at 4 k-points): 7.4 min on 32 vCPUs (Intel Xeon).", "Our DFT code, HSE06 single point (26 atoms, 24 k-points): 7.0 min on 32 vCPUs (Intel Xeon).", "Our DFT code, r²SCAN single point with band energies (26 atoms, 32 k-points, bands at 4 k-points): 84 s on 4 vCPUs (Intel Xeon).", "Our DFT code, r²SCAN DFPT Γ-point phonons, permittivity and Born charges with their ground state (26 atoms, 72 k-points, further k-points of its own for the field's response): 11 min on 16 vCPUs (Intel Xeon).", "pydefect, finite-size charge corrections, 18 runs: 2 to 5 s each on 4 vCPUs, summing to 48 s.", "Its runs, timed or not, include those on the perfect crystal, and the semilocal search for the defect's structures."]}}